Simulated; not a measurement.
{"formula": "SrMg11Au", "space_group": "C2/m", "property": "electric field gradients and quadrupole couplings", "method": {"name": "r²SCAN", "program": "dft", "known_error": "These runs use's own PAW data, which differ from the ground state's."}, "notes": ["The gradients are for atoms at rest. Vzz is the tensor's principal value of largest size. A coupling is the size of eQVzz/h, for the isotope's tabulated quadrupole moment Q (Stone, IAEA, INDC(NDS)-0833, 2021). A site's number counts its element's sites in the structure's order.", "Spin–orbit coupling is left out, which can move the gradients at and beside Au. In our tests it moved some heavy elements' by next to nothing, and Bi's in Bi₂Se₃ by over half."], "caution": "Some of these results are doubtful; see the notes after them.", "structure": {"cell": {"a": 5.771, "b": 14.554, "c": 7.779, "beta": 110.43}, "sites": [["Sr", "2a", 0, 0, 0], ["Mg", "2c", 0, 0, 0.5], ["Mg", "4e", 0.25, 0.25, 0], ["Mg", "8j", 0.1004, 0.3937, 0.2261], ["Mg", "8j", 0.1827, 0.1728, 0.3602], ["Au", "2d", 0, 0.5, 0.5]], "relaxed_in": "r²SCAN", "starting_structure": "a calculated one from the Alexandria database"}, "values": {"sites": {"Sr": {"Vzz_1e21_V_per_m2": 1.23, "asymmetry": 0.01, "isotope": "87Sr", "quadrupole_coupling_size_MHz": 9.08, "highest_NQR_line_MHz": 1.51}, "Mg1": {"Vzz_1e21_V_per_m2": -0.86, "asymmetry": 0.08, "isotope": "25Mg", "quadrupole_coupling_size_MHz": 4.15, "highest_NQR_line_MHz": 1.24}, "Mg2": {"Vzz_1e21_V_per_m2": 0.54, "asymmetry": 0.52, "isotope": "25Mg", "quadrupole_coupling_size_MHz": 2.58, "highest_NQR_line_MHz": 0.738}, "Mg3": {"Vzz_1e21_V_per_m2": -0.9, "asymmetry": 0.78, "isotope": "25Mg", "quadrupole_coupling_size_MHz": 4.32, "highest_NQR_line_MHz": 1.18}, "Mg4": {"Vzz_1e21_V_per_m2": 0.28, "asymmetry": 0.84, "isotope": "25Mg", "quadrupole_coupling_size_MHz": 1.33, "highest_NQR_line_MHz": 0.36}, "Au": {"Vzz_1e21_V_per_m2": -2.47, "asymmetry": 0.16, "Vzz_axis": "at 42° to its shortest bond (to Mg)", "isotope": "197Au", "quadrupole_coupling_size_MHz": 32.7, "highest_NQR_line_MHz": 16.4}}}, "ground_state": {"method": "r²SCAN", "program": "dft", "energy_above_hull_meV_per_atom": 24, "magnetic_order": "none"}, "notes_on_the_results": {"notes": ["At Au, a coarser mesh of k-points changes the gradient by 16%.", "By Löwdin's projections in the DFT code, Au's d orbitals hold 9.81 electrons, and dxy + dx²−y² − (dxz + dyz)/2 − dz² is 0.00, with z along the axis of Vzz. These counts move charge from anions to cations, so they compare only between sites with like neighbours, and to about 0.03 electron. A positive imbalance makes Vzz more positive, but uneven p orbitals, which aren't counted, often outweigh it.", "The gradient at Au is less sure than the known error says. Those of linear gold(I) were 11 to 38% too small, and those of square-planar gold(III) up to 1.9 mm/s off, most of all where the measured one is near zero.", "At Sr, Mg1, Mg2, Mg3 and Mg4, a coarser mesh of k-points may change the gradient by up to a quarter, or by 0.04 × 10²¹ V/m² where it is small.", "Where the asymmetry is near 1, Vzz's sign and axis say little."]}, "run_times": {"this_property": ["r²SCAN single point with electric field gradients (13 atoms, 768 k-points): 56 s on 16 vCPUs (Intel Xeon).", "r²SCAN single point with electric field gradients on a coarser k-mesh as a check (13 atoms, 375 k-points): 2.6 min on 4 vCPUs (Intel Xeon).", "r²SCAN single point (13 atoms, 375 k-points): 21 s on 16 vCPUs (AMD EPYC).", "Together these used 31 vCPU-minutes."]}}